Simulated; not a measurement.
{"material": "amorphous SiO₂/largely crystalline HfO₂ with an oxide layer of 75% V and 25% Dy", "family": "dipole layers between amorphous silica and largely crystalline hafnia", "design": {"dopant": "V", "codopant": "Dy", "share": 25}, "added_cations_1e14_per_cm2": {"Dy": 1.81, "V": 5.44}, "method": "Learned potentials made this structure. NEP89 quenched the two films, and PET-MAD relaxed them, and then, with every mass set to 25 u, melted the middle of the stack at 5000 K, held it at 3200 K for 4.5 ps, cooled it to 1400 K in 9 ps and then to 100 K, and relaxed it. r²SCAN in our DFT code at 500 eV (PAW, Γ point, dipole correction) then relaxed it for up to 12 steps, towards 0.12 eV/Å. Atoms tagged 0 stayed where the potentials put them, and those tagged 2 moved as one body. The undoped stacks' and crystalline oxides' values were calculated beforehand in our DFT code, with the same PAW files. A threshold shift is the vacuum step of a blank, which is the same stack with a layer of HfO₂, less this stack's. The learned potential is poor for open 4f shells, so it melted Y in place of Dy, and only the DFT relaxation tells the two apart. There Dy is trivalent, with its 4f electrons held in the core, so their levels are left out of the gap.", "check_against_measurements": "This method missed its check: for six elements, differences between mean shifts were 0.32 V off, where 0.25 was allowed and predicting no change gives 0.44. That supports a large change's direction, and not its size. The other quantities are unchecked. Measured with Dy alone, in other stacks: about −0.25 V from a 1 nm cap, of which an unknown share reached the interface (Van Elshocht et al., Journal of Vacuum Science and Technology B 27, 209, 2009). No measured shift was compared for V.", "limits": "There is no silicon channel, gate metal or fixed charge, and the layer was put at the interface by hand. The potentials have no explicit long-range electrostatics. PET-MAD's energies favour large dipoles more than r²SCAN's do, so it probably exaggerates differences between layers. The slab's free faces can set its gap. The melt's height is fixed by an assumed volume for each oxide, which the added thickness mostly repeats.", "note": "This is one small glass. Its step scatters from glass to glass by 0.6 to 1.2 V, depending on the layer, so only the mean of many is a prediction. A state's shares are as our DFT code divides it among the atoms, and another division would give other shares.", "caution": "Some of these results are doubtful; see the notes after them.", "zero_of_the_shifts": "The blank only adds HfO₂ to HfO₂, which should shift nothing, yet its vacuum step lies 0.26 ± 0.05 V from that of the stack with no layer, for an unknown cause. So the zero of these shifts is unsure by about that much, and those from the blank were mostly more negative than the measured ones. This layer's mean shift is negative from the blank and positive from the stack with no layer, so the calculation doesn't show which way it moves a threshold.", "threshold_shift_of_all_cells_V": {"mean": -0.246, "standard_error": 0.07, "cells": 124, "mean_from_the_stack_with_no_layer": 0.017}, "r2SCAN": {"vacuum_step_hafnia_less_silica_eV": -1.344, "slab_gap_eV": 2.164, "highest_filled_state_shares": {"O": 0.94, "Si": 0.03, "Hf": 0.01, "V": 0.01, "Dy": 0.01}, "lowest_empty_state_shares": {"O": 0.26, "Si": 0.0, "Hf": 0.03, "V": 0.71, "Dy": 0.0}, "threshold_shift_V": 0.328, "largest_force_left_eV_per_angstrom": 0.113, "dopants": {"Dy": {"effective_coordination_number": 5.8, "oxygen_bond_angstrom": 2.261, "share_of_its_oxygens_on_Si": 0.08, "share_of_its_oxygens_on_Hf": 0.69}, "V": {"effective_coordination_number": 3.75, "oxygen_bond_angstrom": 1.725, "share_of_its_oxygens_on_Si": 0.08, "share_of_its_oxygens_on_Hf": 0.67}}, "Si_O_Si_bridges": 46, "oxygens_on_one_Si": 4, "O_O_bonds": 0}, "structure_from_the_learned_potentials": {"cell_angstrom": [10.5, 10.5, 30.0], "elements": "O Si O O O Si Si Si Si O O Si O O O O Si O O O O O O Si O Si O O O O O Si O O O O Si O O Si O O Si O Si Si O O O Si Si Si Si O Si Si O Si O O O Si Si O O O O O O O O O O Hf O O O Hf Hf Hf O O O Hf O O O O Hf Hf Hf Hf O Hf Hf O O O O O Hf Hf O O O Hf Hf Hf O O O O O O O Hf O O O O O O O Hf O O Hf Hf Hf O O Hf O O O O Hf O O O O O O Hf O O V V O O O O V O Dy V O O O O O O V O O O Dy V O O", "tags": "10011101111111000001100011010111011110101011100001010001110100000111000122221112212121111111212211222121222122221112111221121212211122112211221211111111111111111111111111", "positions_angstrom": [[3.821, 0.06, 14.957], [4.524, 10.298, 5.988], [1.972, 4.996, 6.534], [3.183, 10.363, 9.98], [3.527, 9.253, 19.075], [0.351, 3.801, 13.316], [3.104, 3.962, 7.105], [9.818, 6.535, 12.317], [5.814, 9.187, 11.411], [0.979, 8.983, 10.004], [10.411, 7.863, 13.0], [1.765, 10.226, 10.715], [1.543, 4.102, 10.431], [7.575, 3.652, 10.904], [4.598, 0.019, 7.626], [3.506, 0.895, 5.325], [0.924, 6.164, 7.0], [7.426, 4.479, 6.382], [9.435, 8.549, 8.698], [8.299, 6.224, 12.845], [7.421, 9.326, 11.594], [1.912, 10.171, 6.93], [0.801, 6.593, 8.569], [9.848, 1.529, 6.333], [9.724, 10.318, 12.476], [7.054, 5.392, 13.52], [3.828, 8.836, 5.764], [7.677, 1.401, 12.166], [4.62, 3.964, 6.438], [9.664, 3.008, 12.51], [3.972, 5.643, 10.734], [0.059, 7.714, 9.515], [3.237, 8.404, 8.283], [1.665, 2.965, 12.792], [5.748, 5.332, 12.565], [0.291, 5.324, 12.713], [1.935, 2.688, 11.226], [7.57, 10.186, 7.582], [7.482, 3.815, 13.579], [2.565, 8.672, 6.809], [1.269, 1.294, 10.7], [9.697, 3.078, 6.739], [8.073, 2.979, 12.301], [5.296, 7.698, 11.731], [5.418, 6.169, 11.242], [2.15, 1.126, 6.208], [9.974, 0.565, 7.646], [9.91, 5.659, 6.616], [6.497, 2.114, 6.969], [3.153, 4.383, 10.14], [7.138, 0.727, 6.398], [8.43, 0.097, 11.537], [8.919, 4.444, 7.088], [8.658, 4.427, 8.706], [4.135, 9.626, 8.911], [7.298, 4.588, 9.62], [5.458, 9.368, 9.819], [0.403, 9.388, 13.091], [6.092, 4.233, 8.584], [1.764, 9.763, 12.272], [2.488, 2.455, 7.104], [8.942, 10.105, 8.464], [6.124, 3.7, 7.04], [1.508, 7.546, 6.326], [8.492, 1.073, 5.553], [6.68, 5.995, 10.205], [8.791, 0.276, 9.954], [9.871, 6.876, 10.718], [3.309, 4.565, 8.57], [6.03, 0.002, 5.452], [0.724, 1.404, 5.476], [3.539, 2.916, 10.818], [3.612, 2.578, 22.857], [5.362, 3.694, 23.138], [0.115, 5.104, 22.656], [5.355, 5.065, 24.607], [5.31, 1.171, 20.958], [8.744, 2.72, 19.268], [7.135, 10.18, 20.451], [7.115, 1.111, 24.248], [7.112, 10.355, 22.666], [7.191, 7.878, 19.691], [1.861, 10.315, 24.62], [3.664, 5.384, 20.49], [7.109, 7.828, 22.848], [5.309, 9.167, 20.917], [1.902, 9.145, 21.026], [8.373, 9.877, 18.718], [1.896, 7.857, 19.269], [3.48, 0.008, 20.637], [0.245, 5.353, 20.377], [4.815, 6.847, 15.766], [3.6, 5.105, 22.656], [7.431, 5.828, 20.629], [8.866, 3.693, 23.141], [8.859, 5.068, 24.608], [5.455, 6.347, 20.523], [0.158, 8.95, 19.236], [8.867, 10.316, 24.618], [5.362, 10.316, 24.621], [5.36, 8.946, 23.148], [5.249, 7.929, 18.951], [3.609, 10.354, 22.664], [0.756, 6.831, 15.686], [0.114, 2.578, 22.859], [3.606, 6.356, 24.242], [1.862, 3.696, 23.144], [10.433, 0.032, 20.517], [0.114, 10.356, 22.66], [0.108, 7.83, 22.852], [5.366, 2.258, 24.667], [1.854, 7.508, 24.671], [5.03, 1.76, 16.872], [1.936, 6.484, 20.856], [3.602, 1.511, 19.126], [3.613, 1.109, 24.248], [8.934, 7.522, 17.582], [5.207, 3.833, 21.062], [6.115, 6.557, 17.506], [1.865, 2.258, 24.675], [5.36, 7.506, 24.67], [6.555, 0.221, 15.512], [6.011, 10.338, 18.384], [7.107, 6.359, 24.237], [7.996, 1.818, 17.386], [7.105, 5.104, 22.652], [4.033, 3.591, 17.013], [8.86, 8.946, 23.144], [0.114, 1.107, 24.248], [8.854, 4.076, 20.958], [6.54, 2.484, 19.177], [1.639, 2.56, 19.238], [7.116, 2.579, 22.854], [8.856, 7.508, 24.668], [7.595, 4.749, 18.898], [0.342, 3.842, 14.896], [1.858, 8.946, 23.145], [3.608, 7.829, 22.857], [8.68, 5.002, 16.465], [8.843, 9.258, 21.116], [1.859, 5.066, 24.618], [8.863, 2.259, 24.674], [8.541, 1.258, 20.618], [0.108, 6.36, 24.241], [5.202, 10.186, 12.539], [4.047, 3.987, 18.956], [8.933, 8.27, 18.977], [1.659, 8.188, 15.527], [1.96, 8.782, 17.115], [3.192, 7.721, 14.866], [4.807, 8.476, 16.942], [10.451, 1.456, 19.0], [5.09, 2.521, 19.918], [5.094, 2.088, 13.938], [3.721, 10.316, 17.124], [6.589, 0.931, 17.094], [1.912, 3.908, 20.778], [0.833, 6.257, 18.604], [1.724, 1.125, 20.732], [9.23, 6.699, 20.368], [3.607, 6.715, 18.911], [2.115, 3.038, 17.289], [5.21, 0.522, 14.137], [3.683, 5.297, 16.167], [10.454, 3.9, 18.875], [6.128, 4.016, 16.692], [0.412, 4.896, 16.718], [7.201, 5.171, 17.208], [6.486, 6.138, 14.855], [0.821, 9.518, 14.658]]}, "structure_after_r2SCAN": {"cell_angstrom": [10.5, 10.5, 30.0], "elements": "O Si O O O Si Si Si Si O O Si O O O O Si O O O O O O Si O Si O O O O O Si O O O O Si O O Si O O Si O Si Si O O O Si Si Si Si O Si Si O Si O O O Si Si O O O O O O O O O O Hf O O O Hf Hf Hf O O O Hf O O O O Hf Hf Hf Hf O Hf Hf O O O O O Hf Hf O O O Hf Hf Hf O O O O O O O Hf O O O O O O O Hf O O Hf Hf Hf O O Hf O O O O Hf O O O O O O Hf O O V V O O O O V O Dy V O O O O O O V O O O Dy V O O", "tags": "10011101111111000001100011010111011110101011100001010001110100000111000122221112212121111111212211222121222122221112111221121212211122112211221211111111111111111111111111", "positions_angstrom": [[3.678, -0.364, 14.763], [4.524, 10.298, 5.988], [1.972, 4.996, 6.534], [3.205, 10.274, 10.041], [3.456, 8.658, 18.849], [0.366, 3.539, 13.096], [3.104, 3.962, 7.105], [9.95, 6.346, 12.242], [5.784, 9.084, 11.314], [0.983, 8.857, 10.058], [10.716, 7.608, 12.877], [1.758, 10.116, 10.711], [1.592, 3.95, 10.356], [7.494, 3.323, 10.749], [4.598, 0.019, 7.626], [3.506, 0.895, 5.325], [0.924, 6.164, 7.0], [7.426, 4.479, 6.382], [9.435, 8.549, 8.698], [8.469, 6.07, 12.903], [7.39, 9.121, 11.55], [1.912, 10.171, 6.93], [0.801, 6.593, 8.569], [9.848, 1.529, 6.333], [9.685, 9.998, 12.485], [7.253, 5.216, 13.56], [3.828, 8.836, 5.764], [7.689, 1.172, 12.203], [4.62, 3.964, 6.438], [9.68, 2.83, 12.211], [4.087, 5.31, 10.898], [0.019, 7.664, 9.513], [3.237, 8.404, 8.283], [1.695, 2.704, 12.633], [5.803, 5.57, 12.881], [0.377, 5.08, 12.54], [1.944, 2.488, 11.058], [7.57, 10.186, 7.582], [7.492, 3.626, 13.379], [2.565, 8.672, 6.809], [1.197, 1.145, 10.53], [9.697, 3.078, 6.739], [8.085, 2.743, 12.143], [5.163, 7.618, 11.56], [5.441, 6.054, 11.365], [2.15, 1.126, 6.208], [9.974, 0.565, 7.646], [9.91, 5.659, 6.616], [6.497, 2.114, 6.969], [3.211, 4.204, 10.112], [7.138, 0.727, 6.398], [8.421, -0.126, 11.543], [8.919, 4.444, 7.088], [8.658, 4.427, 8.706], [4.135, 9.626, 8.911], [7.303, 4.462, 9.629], [5.5, 9.343, 9.733], [0.463, 9.192, 13.08], [6.092, 4.233, 8.584], [1.769, 9.761, 12.291], [2.488, 2.455, 7.104], [8.942, 10.105, 8.464], [6.124, 3.7, 7.04], [1.508, 7.546, 6.326], [8.492, 1.073, 5.553], [6.752, 5.787, 10.423], [8.788, 0.191, 9.986], [9.81, 6.774, 10.672], [3.309, 4.565, 8.57], [6.03, 0.002, 5.452], [0.724, 1.404, 5.476], [3.549, 2.668, 10.634], [3.492, 1.976, 22.584], [5.243, 3.093, 22.865], [-0.004, 4.503, 22.383], [5.236, 4.464, 24.334], [5.213, 0.586, 20.608], [8.639, 2.19, 18.985], [7.014, 9.597, 20.18], [6.995, 0.51, 23.975], [6.993, 9.753, 22.393], [7.058, 7.241, 19.447], [1.742, 9.714, 24.347], [3.526, 4.768, 20.217], [6.99, 7.227, 22.576], [5.207, 8.58, 20.664], [1.78, 8.571, 20.759], [8.232, 9.21, 18.44], [1.779, 7.29, 19.046], [3.365, -0.561, 20.375], [0.116, 4.784, 20.151], [4.872, 6.369, 15.528], [3.481, 4.504, 22.383], [7.296, 5.24, 20.354], [8.746, 3.092, 22.868], [8.739, 4.467, 24.335], [5.3, 5.74, 20.312], [0.021, 8.352, 18.966], [8.748, 9.714, 24.345], [5.243, 9.715, 24.348], [5.24, 8.345, 22.875], [5.109, 7.255, 18.735], [3.49, 9.752, 22.391], [0.712, 6.325, 15.479], [-0.005, 1.977, 22.586], [3.486, 5.755, 23.969], [1.743, 3.094, 22.872], [10.299, -0.555, 20.226], [-0.006, 9.754, 22.387], [-0.011, 7.228, 22.579], [5.246, 1.657, 24.394], [1.735, 6.907, 24.398], [4.834, 1.277, 16.712], [1.812, 5.896, 20.63], [3.444, 0.919, 18.856], [3.494, 0.507, 23.975], [8.703, 6.793, 17.351], [5.071, 3.202, 20.774], [5.853, 5.87, 17.348], [1.746, 1.657, 24.402], [5.241, 6.904, 24.397], [6.392, -0.108, 15.285], [5.94, 9.898, 18.095], [6.988, 5.757, 23.964], [7.988, 1.266, 17.144], [6.986, 4.503, 22.379], [3.916, 3.101, 16.652], [8.741, 8.345, 22.871], [-0.005, 0.506, 23.975], [8.736, 3.486, 20.705], [6.421, 1.952, 18.821], [1.519, 1.985, 18.969], [6.997, 1.978, 22.581], [8.736, 6.907, 24.396], [7.461, 4.223, 18.644], [0.238, 3.469, 14.654], [1.739, 8.345, 22.872], [3.488, 7.228, 22.584], [8.686, 4.139, 16.401], [8.723, 8.675, 20.841], [1.74, 4.465, 24.345], [8.744, 1.658, 24.402], [8.389, 0.674, 20.286], [-0.011, 5.759, 23.968], [5.168, 10.118, 12.395], [3.968, 3.409, 18.634], [8.793, 7.622, 18.719], [1.615, 7.691, 15.332], [1.929, 8.204, 16.936], [3.161, 7.279, 14.695], [4.806, 7.948, 16.73], [10.337, 0.881, 18.722], [4.964, 1.953, 19.57], [4.782, 1.909, 14.029], [3.689, 9.765, 16.929], [6.479, 0.558, 16.897], [1.814, 3.312, 20.513], [0.686, 5.715, 18.392], [1.59, 0.542, 20.462], [9.109, 6.12, 20.153], [3.44, 6.098, 18.658], [2.0, 2.635, 17.039], [5.016, 0.318, 14.042], [3.727, 4.821, 15.781], [10.364, 3.332, 18.66], [6.116, 3.412, 16.397], [0.378, 4.368, 16.549], [7.153, 4.614, 16.853], [6.856, 5.681, 15.076], [0.814, 9.191, 14.661]]}, "notes_on_the_results": {"known_limit": "Where our DFT code holds a lanthanide's 4f shell in the core, it uses pslibrary's PAW files with an added f projector. That projector was set by agreement with VASP, so a repeat in VASP isn't wholly independent. "}, "run_times": ["melt and quench of 2 cells with the learned potential PET-MAD, 64 runs (170 atoms): 2,067 to 5,485 s each on 4 vCPUs (AMD EPYC, Intel Xeon).", "r²SCAN relaxation in our DFT code, 127 runs (170 atoms): 118 to 1,572 s each on 16 vCPUs (AMD EPYC, Intel Xeon).", "HSE06 single point in our DFT code, 4 runs (170 atoms): 917 to 1,765 s each on 16 vCPUs (AMD EPYC, Intel Xeon)."]}